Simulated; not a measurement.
{"formula": "Sr2PuHfN4", "space_group": "P2/m", "property": "relaxed structure and formation energy", "method": {"name": "r²SCAN", "program": "dft", "known_error": "On compounds of Pa to Cm in our tests, with or without rVV10, it missed over 50 measured formation enthalpies by 0.07 to 0.08 eV per atom and 147 volumes by 2.2% on average."}, "notes": ["A learned potential took the relaxation's first steps, and DFT finished it. No distortion of lower symmetry was looked for, except any that an order of spins or orbitals brings, so the crystal may be unstable against one.", "The values with spin–orbit coupling rest on a further run, with no atom moved and the spins started along c. All the others leave it out. With Pa to Cm we haven't tested the coupling's effect on the formation energy against measurement, and it can differ much between functionals and between programs.", "The hull is built from a list of measured and predicted phases of these elements, in the same method. Most of those were relaxed by a learned potential and then loosely by DFT, which in a few left the potential's cell as it was.", "In our tests the cohesive energies of 22 transition metals missed by 0.4 eV per atom on average, and a compound carries its elements' errors in proportion.", "In our tests the cohesive energies of Th to Cm missed by up to 1 eV per atom.", "The density takes Pu's mass number as 244.", "A label such as Sr1 counts that element's sites, in the structure's order.", "Our list of phases has no other structure of this formula, so none was compared.", "A partly filled 5f shell has several states in r²SCAN, and a calculation can end in one that is up to 0.1 eV per atom above the lowest, with another gap and another ranking of the magnetic orders. In our tests, r²SCAN's volumes for metals with moments on plutonium ran from 6% too small to 10% too large.", "The moments on plutonium are the spins alone, without the orbital moment, which opposes the spin and is usually as large or larger. The real moments on plutonium, and their order, may be quite different, and in many such metals they vanish.", "Plutonium has no stable isotope, so this crystal is radioactive.", "r²SCAN can give a metal moments that are too large, or that the real one lacks, and can choose the wrong order."], "caution": "Some of these results are doubtful; see the notes after them.", "values": {"formation_energy_eV_per_atom": -1.437, "energy_above_hull_meV_per_atom": 35, "cohesive_energy_eV_per_atom": 5.48, "band_gap_eV": 0.0, "states_at_fermi_level_per_eV_per_atom": 0.01, "unenhanced_sommerfeld_coefficient_mJ_per_K2_per_mol_of_atoms": 0.02, "density_g_per_cm3": 8.84, "volume_Å3_per_atom": 15.35, "magnetic_order": "ferromagnetic", "kind_of_order_is_decided_in_this_method": false, "net_moment_μB_per_formula_unit": 4.0, "formation_energy_with_spin_orbit_eV_per_atom": -1.46, "band_gap_with_spin_orbit_eV": 0.0, "states_at_fermi_level_with_spin_orbit_per_eV_per_atom": 0.016, "dimensions_of_bonding": 3, "is_polar": false, "nearest_neighbours_Å": {"Hf–N": 2.25, "Pu–N": 2.36, "Sr–N": 2.63}, "neighbours": {"Sr1": "6 N (4 at 2.70 and 2 at 2.73 Å) [SrN₆ octahedron, angles 80 to 100°]", "Sr2": "6 N (2 at 2.63 and 4 at 2.65 Å) [SrN₆ octahedron, angles 79 to 101°]", "Pu": "6 N at 2.36 Å, 4 Hf at 3.46 Å and 2 Pu at 3.46 Å [PuN₆ octahedron, angles 82 to 98°]", "Hf": "6 N (2 at 2.25 and 4 at 2.30 Å), 4 Pu at 3.46 Å and 2 Hf at 3.46 Å [HfN₆ octahedron, angles 82 to 98°]", "N1": "1 Hf at 2.25 Å, 2 Pu at 2.36 Å and 3 Sr (2 at 2.65 and 1 at 2.73 Å)", "N2": "2 Hf at 2.30 Å, 1 Pu at 2.36 Å and 3 Sr (1 at 2.63 and 2 at 2.70 Å)"}, "shortest_distances_of_other_pairs_Å": {"Sr–Sr": 3.46, "Sr–Pu": 3.57, "Sr–Hf": 3.57}, "lowest_mixture_of_other_formulas": [{"formula": "SrHfN2", "space_group": "P4/nmm", "share_of_atoms": 0.5, "formation_energy_eV_per_atom": -1.616, "structure_is_from": "the Materials Project"}, {"formula": "SrPuN2", "space_group": "R-3m", "share_of_atoms": 0.5, "formation_energy_eV_per_atom": -1.328, "structure_is_by_analogy": true}], "energy_above_that_mixture_meV_per_atom": 35}, "structure": {"cell": {"a": 5.993, "b": 3.463, "c": 6.239, "beta": 108.48}, "sites": [["Sr", "1a", 0, 0, 0], ["Sr", "1e", 0.5, 0.5, 0], ["Pu", "1f", 0, 0.5, 0.5], ["Hf", "1g", 0.5, 0, 0.5], ["N", "2m", 0.2459, 0, 0.6997], ["N", "2n", 0.2753, 0.5, 0.3]], "relaxed_in": "r²SCAN", "before_relaxation": {"source": "a calculated one from the Alexandria database", "space_group": "P2/m", "cell": {"a": 5.965, "b": 3.464, "c": 6.255, "beta": 108.36}, "sites": [["Sr", "1a", 0, 0, 0], ["Sr", "1e", 0.5, 0.5, 0], ["Pu", "1f", 0, 0.5, 0.5], ["Hf", "1g", 0.5, 0, 0.5], ["N", "2m", 0.2416, 0, 0.696], ["N", "2n", 0.2725, 0.5, 0.3017]]}}, "notes_on_the_results": {"notes": ["The states at the Fermi level are averaged over about 0.1 eV. The mesh of k-points doesn't resolve so few, so they and the Sommerfeld coefficient are only rough.", "Through its 6 N, Sr1 shares edges with 6 Sr, 4 Pu and 2 Hf, and corners with 6 Hf. Through its 6 N, Sr2 shares edges with 6 Sr, 2 Pu and 4 Hf, and corners with 6 Pu. Through its 6 N, Pu shares edges with 6 Sr, 2 Pu and 4 Hf, and corners with 6 Sr. Through its 6 N, Hf shares edges with 6 Sr, 4 Pu and 2 Hf, and corners with 6 Sr.", "The formation energy is relative to fcc Sr (ferromagnetic in r²SCAN, unlike the real metal; the moments lower that metal by about 8 meV per Sr atom), distorted δ-Pu (not its usual form, antiferromagnetic in r²SCAN, unlike the real metal), hcp Hf and N₂ molecules.", "The magnetic order is undecided, since the lowest states are too close to rank with confidence.", "The gap depends on the order: in r²SCAN and on the same k-points, another state, with opposed spins and no net moment, has a gap of 0.21 eV.", "It has no gap, as the valence and conduction bands overlap, by at least 0.09 eV. DFT can miss strong correlation in the 5f bands of plutonium, so the real states at the Fermi level may be quite different.", "With spin–orbit coupling it has no gap, as the valence and conduction bands, of both spins together, overlap by at least 0.11 eV. Without it there is none, as they overlap by at least 0.09 eV. The two overlaps come from different k-points, so a change in them needn't all be the coupling's.", "Its bands, in r²SCAN, touch or overlap only slightly, and that functional can close a real gap."]}, "run_times": {"relaxation_and_ground_state": ["The learned potential PET-OMat, first guess at the structure, which DFT may not use (8 atoms): 10 s on 4 vCPUs (AMD EPYC).", "r²SCAN single point (8 atoms, 80 k-points, spin-polarised): 64 s on 4 vCPUs (Intel Xeon).", "r²SCAN single point, 19 runs (spin-polarised): from 16 s (8 atoms, 392 k-points, light settings) to 4.4 min (32 atoms, 240 k-points) on 16 vCPUs, summing to 24 min.", "r²SCAN relaxation, 2 runs (spin-polarised): 2.8 min (8 atoms, 320 k-points, 6 steps) and 5.3 min (32 atoms, 50 k-points, 7 steps) on 16 vCPUs (Intel Xeon).", "r²SCAN single point with band energies, 4 runs (8 atoms, 960 k-points, spin-polarised): from 90 s (bands at 11 k-points) to 2.0 min (bands at 27 k-points) on 16 vCPUs (Intel Xeon), summing to 7.0 min.", "r²SCAN single point with density of states (8 atoms, 150 k-points, 1,200-point k-mesh for the density of states, spin-polarised): 46 s on 16 vCPUs (Intel Xeon).", "r²SCAN+SOC single point with density of states (8 atoms, 150 k-points, 1,200-point k-mesh for the density of states): 6.1 min on 16 vCPUs (Intel Xeon).", "r²SCAN+SOC single point with band energies (8 atoms, 150 k-points, bands at 18 k-points): 89 s on 16 vCPUs (Intel Xeon).", "Together these used 13 vCPU-hours."]}}